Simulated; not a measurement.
{"formula": "Ni12ZnSb3", "space_group": "P4/mmm", "property": "Bader charges", "method": {"name": "r²SCAN, with Bader's analysis of the density", "program": "our DFT code", "known_error": "In our tests on over 100 crystals, our DFT code's and VASP's mean charges of an element differed by 0.01 e in the median, and by about 0.3 e at most, in perchlorates, where our DFT code's match a calculation with all the electrons."}, "notes": ["Sites are numbered by element in the order of the structure's list, and are given only where an element's atoms differ by 0.05 e or more.", "A Bader charge is not an oxidation state: in a salt it's usually smaller, and in an alloy it also counts how the atoms share the space.", "Our own script averages the atoms' charges, and gives any maximum of the density on a bond between two like atoms of a non-metal or metalloid to those atoms.", "Electrons between the atoms, as in an electride, count as an atom's unless the density has a maximum there.", "The values leave out spin–orbit coupling.", "The remaining notes are on the crystal's structure and ground state.", "r²SCAN can give a metal moments that are too large, or that the real one lacks, and can choose the wrong order."], "caution": "The crystal's structure or ground state is in some doubt; see the notes after the results.", "values": {"mean_charges_e": {"Ni": -0.11, "Zn": 0.31, "Sb": 0.34}, "charges_of_unlike_sites_e": {"Ni1": -0.07, "Ni2": -0.11, "Ni3": -0.12, "Ni4": -0.12, "Ni5": -0.1}, "mean_basin_volumes_Å3": {"Ni": 11.3, "Zn": 10.7, "Sb": 16.0}}, "structure": {"cell": {"a": 3.672, "c": 14.434}, "sites": [["Ni", "1a", 0, 0, 0], ["Ni", "1b", 0, 0, 0.5], ["Ni", "2g", 0, 0, 0.2479], ["Ni", "4i", 0, 0.5, 0.1165], ["Ni", "4i", 0, 0.5, 0.3724], ["Zn", "1c", 0.5, 0.5, 0], ["Sb", "1d", 0.5, 0.5, 0.5], ["Sb", "2h", 0.5, 0.5, 0.2408]], "relaxed_in": "r²SCAN", "starting_structure": "a calculated one from the Alexandria database"}, "ground_state": {"method": "r²SCAN", "program": "our DFT code", "energy_above_hull_meV_per_atom": 20, "magnetic_order": "ferromagnetic", "kind_of_order_is_decided_in_this_method": false}, "notes_on_the_results": {"notes": ["The remaining notes are on the crystal's structure and ground state.", "The magnetic order is undecided, since the lowest states are too close to rank with confidence."]}, "run_times": {"this_property": ["Our DFT code, r²SCAN single point with Bader charges (16 atoms, 1,568 k-points, spin-polarised): 1.8 min on 16 vCPUs (AMD EPYC)."]}}